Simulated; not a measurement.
{"material": "amorphous Al₆₃Si₃₇ oxynitride with 50% N", "nominal_atomic_percent": {"Al": 26.83, "N": 28.71, "O": 28.71, "Si": 15.76}, "how_its_cells_were_made": "The learned potential PET-MAD-S 1.6 cooled 6 melts of about 101 atoms (starting temperature 3700 to 4000 K) at 82 to 89 K/ps, with its pressure corrected to DFT's, to 45% of their starting temperature, and then to 300 K in a few ps. VASP, in r²SCAN+rVV10 without spin, then relaxed each glass's atoms and volume at 0 K. Springs kept the hot anions from pairing. So fast a quench leaves more disorder than a real glass has, and the composition may really crystallise or unmix.", "cell": "Number 4 of 6. One cell's values scatter about the glass's.", "atoms_in_the_cell": {"Al": 27, "N": 29, "O": 29, "Si": 16}, "structure": {"method": "A learned potential's quench, last relaxed in r²SCAN+rVV10 by our DFT code.", "cubic_cell_side_angstrom": 10.323, "positions_angstrom": {"Al": [[5.79, 7.43, 5.36], [3.48, 0.37, 8.69], [2.49, 4.78, 10.26], [4.15, 1.16, 1.69], [7.37, 1.89, 2.72], [7.05, 4.26, 7.62], [2.21, 1.79, 6.79], [1.57, 7.54, 4.79], [3.89, 3.7, 8.02], [9.28, 0.36, 3.78], [8.26, 4.11, 4.15], [4.18, 8.35, 3.42], [2.46, 4.48, 5.05], [6.74, 10.22, 4.71], [5.49, 5.37, 10.17], [7.61, 7.65, 0.43], [7.46, 10.11, 8.94], [3.83, 8.58, 0.7], [3.78, 5.54, 2.8], [5.25, 3.01, 4.49], [0.78, 7.19, 7.51], [8.88, 9.16, 6.85], [1.2, 3.94, 2.48], [3.74, 7.92, 7.65], [8.88, 7.89, 4.62], [0.03, 2.4, 4.96], [6.49, 5.94, 3.15]], "N": [[1.46, 3.49, 9.34], [4.26, 9.63, 7.44], [5.43, 5.01, 1.76], [0.3, 2.57, 6.91], [9.79, 7.52, 6.21], [8.74, 2.32, 3.94], [1.5, 8.66, 1.15], [9.26, 0.29, 8.06], [7.66, 5.9, 7.27], [8.41, 9.62, 5.15], [3.13, 0.96, 5.34], [2.5, 3.9, 6.77], [7.5, 8.63, 7.9], [7.85, 2.7, 7.04], [7.27, 2.87, 1.24], [2.49, 0.75, 2.47], [5.2, 9.13, 4.84], [5.44, 2.13, 2.91], [3.41, 0.02, 0.17], [0.72, 0.74, 10.23], [9.19, 2.63, 9.43], [0.55, 0.67, 4.65], [0.57, 8.45, 8.84], [5.8, 1.24, 5.7], [3.99, 4.99, 9.27], [7.34, 0.1, 2.96], [9.27, 7.4, 1.19], [6.34, 6.92, 9.68], [0.22, 5.45, 7.59]], "O": [[3.93, 4.13, 4.19], [2.3, 7.49, 6.61], [8.88, 4.96, 0.33], [9.85, 9.93, 2.28], [3.18, 7.89, 9.44], [9.27, 4.9, 5.29], [6.35, 1.05, 8.5], [1.75, 0.33, 7.85], [0.3, 5.39, 2.43], [3.61, 1.95, 8.01], [6.53, 4.3, 4.39], [6.81, 4.18, 9.38], [4.94, 6.67, 3.97], [4.53, 2.54, 0.61], [2.68, 4.55, 1.73], [3.75, 7.34, 1.96], [8.15, 5.35, 2.78], [0.08, 7.82, 3.64], [2.53, 8.91, 4.09], [0.38, 2.83, 1.46], [4.97, 9.57, 1.98], [1.4, 6.17, 10.17], [6.74, 7.76, 2.05], [7.33, 7.04, 4.57], [1.23, 3.49, 4.2], [5.5, 3.46, 7.16], [5.3, 7.08, 7.06], [2.33, 6.07, 4.24], [7.24, 9.5, 0.33]], "Si": [[1.54, 7.72, 10.03], [9.21, 2.06, 7.8], [0.49, 10.17, 8.78], [6.76, 7.15, 8.06], [8.07, 3.59, 10.29], [5.6, 3.27, 1.59], [1.87, 0.08, 1.02], [4.45, 0.03, 5.92], [1.05, 3.99, 7.73], [2.1, 0.34, 4.11], [6.63, 9.4, 1.9], [0.42, 2.46, 10.23], [9.32, 5.76, 1.66], [0.01, 8.43, 2.04], [6.34, 1.94, 7.15], [9.23, 5.85, 6.59]]}}, "density": {"method": "The volume that VASP's r²SCAN+rVV10 gave after the learned potential's quench.", "known_error": "It was 4% from the measured density (root mean square) in 45 oxide glasses and dense films.", "g_per_cm3": 3.09}, "thermal_conductivity": {"method": "Calculated by the harmonic theory of Allen and Feldman, in r²SCAN+rVV10 without spin, by our plane-wave PAW DFT code. That relaxed the cell's atoms again at its volume, to 0.003 eV/Å, and found its force constants by perturbation theory, at 500 eV and Γ. They were interpolated to 4×4×4 wavevectors, with the long-ranged forces of the Born charges. A mode's diffusivity sums its couplings to the others by the heat flux, and we gave that sum's delta function a Gaussian's standard deviation of 1.6 meV, which is four spacings of the lower half of the modes. The modes have Bose–Einstein statistics, and the structure is frozen at every temperature. Anharmonicity, the long free paths of sound waves, any electrons' heat and a film's interfaces are left out.", "known_error": "It usually reads low, and it failed its check on films. For about 55 bulk oxide glasses at room temperature, it gave a median 0.8 of the measured value, and 0.65 to 1.1 for eight in ten. About a quarter of those were measured as diffusivities, which we multiplied by our own heat capacities. For 19 oxide and nitride films the median was 0.8 too, but that range was 0.5 to 1.6, and it predicted the changes between one laboratory's films no better than assuming none. In–Zn and In–Ga–Zn oxides read 0.45 to 0.75, and no oxide of Hf or Zr could be checked. Other temperatures are nearly unchecked, and the cold values can be much lower still, as Si₃N₄'s was at 100 K.", "cautions": ["Some of these results are doubtful; see the notes after them."], "at_300_k_w_per_m_k": 1.4, "along_x_y_and_z_at_300_k_w_per_m_k": [1.45, 1.38, 1.36], "by_temperature_w_per_m_k": {"100 K": 0.529, "150 K": 0.846, "200 K": 1.09, "250 K": 1.27, "300 K": 1.4, "400 K": 1.57, "500 K": 1.68, "600 K": 1.74}, "notes_on_the_results": {"cautions": ["In this cell, halving or doubling the Gaussian changes the value at 100 K by 13%."]}}, "dielectric_response": {"method": "Perturbation theory in r²SCAN+rVV10 by our DFT code, on a shifted 2×2×2 mesh, with the ions' part from the harmonic modes at Γ. One soft mode can dominate that part in a cell.", "known_error": "These weren't themselves checked against measurements. In 356 oxide cells both constants were a median 2% above those of a method in VASP, whose static constant erred by about 25% against measured oxides. That one was 1.6 to 1.8 times too high for five of nine films with much La or Zr, and only 0.4 to 0.6 of the four highest measured constants, those of Nb₂O₅, SrTa₂O₆, LaLuO₃ and a bismuth borate.", "electronic_dielectric_constant": 3.48, "static_dielectric_constant": 9.36, "mean_born_charges_e": {"Al": 2.79, "N": -2.33, "O": -1.98, "Si": 3.11}}, "run_times": ["r²SCAN+rVV10 relaxation, perturbation theory with a field and Allen–Feldman sums in our DFT code (101 atoms): 344 s on 16 vCPUs (AMD EPYC)."]}